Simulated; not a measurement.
{"formula": "NaSbS2", "space_group": "C2/c", "property": "self-trapping of a carrier as a small polaron", "of": {"carrier": "electron"}, "method": {"name": "r²SCAN supercell at one k-point, searched from several distortions in PBEsol, with the carrier's self-interaction avoided by taking its energy from an orbital of the distorted, neutral cell and its forces from a run with a twentieth of it", "program": "VASP 6.6.1, with our DFT code for the permittivities", "known_error": "In 34 cases in oxides and halides, of which only three were free holes, it agreed with measurement on whether a carrier traps itself."}, "notes": ["A starting distortion around a single atom was calculated for Sb, and for no other element.", "The values leave out spin–orbit coupling.", "The remaining notes are on the crystal's structure and ground state.", "The gap in r²SCAN is typically 20 to 30% too narrow, by our tests."], "structure": {"cell": {"a": 8.285, "b": 8.328, "c": 6.863, "beta": 124.58}, "sites": [["Na", "4e", 0, 0.1343, 0.25], ["Sb", "4e", 0, 0.6015, 0.25], ["S", "8f", 0.2213, 0.4114, 0.2407]], "relaxed_in": "r²SCAN", "starting_structure": "a measured one from the Crystallography Open Database"}, "values": {"trapping_energy_eV": 0.0}, "ground_state": {"method": "r²SCAN", "program": "our DFT code", "energy_above_hull_meV_per_atom": 0, "magnetic_order": "none"}, "notes_on_the_results": {"notes": ["The supercell has 48 atoms, and its images lie 10.8 Å apart. In that cell, at one mean-value k-point, away from Γ, VASP relaxed three starting distortions with PBEsol, in which none bound the electron, and then the likeliest of them with r²SCAN. In r²SCAN, at that k-point, the undistorted cell's lowest empty orbital is 63% on Sb and 37% on S, counting only what lies within spheres about the atoms, which would miss much of it if it is s-like.", "No self-trapped electron was found. From the likeliest starting structure it spread too far to count as localised in both functionals, even when the forces that it exerts on the atoms were artificially increased. So the trapping energy is given as 0. A large polaron, wider than the cell, isn't ruled out.", "The remaining notes are on the crystal's structure and ground state.", "The crystal's relaxation began in space group P-1 with 8 atoms in the primitive cell, and ended within 0.03 Å of the higher symmetry of space group C2/c."]}, "run_times": {"this_property": ["Our DFT code, r²SCAN single point, 2 runs (8 atoms): 5 s (4×4×4 k-mesh) and 21 s (240 k-points) on 4 vCPUs (Intel Xeon 6975P-C).", "Our DFT code, r²SCAN single point with band energies (8 atoms, 4×4×4 k-mesh, bands at 198 k-points): 15 s on 4 vCPUs (Intel Xeon 6975P-C).", "Our DFT code, r²SCAN DFPT Γ-point phonons, permittivity and Born charges with their ground state (8 atoms, 150 k-points, 448-point k-mesh for the density and further k-points of its own for the field's response): 2.0 min on 16 vCPUs (AMD EPYC)."]}}